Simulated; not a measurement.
{"formula": "Ba2CaRuO6", "space_group": "Fm-3m", "property": "Mössbauer parameters", "of": {"nucleus": "99Ru"}, "method": {"name": "r²SCAN", "program": "dft", "known_error": "In our tests its isomer shifts missed 11 measured ones by 0.06 mm/s on average, of a range of 1.9."}, "notes": ["The parameters are for atoms at rest. Velocities are for the γ ray of 89.4 keV.", "The hyperfine field rests on the calculated magnetic order, leaves out its orbital and dipolar parts, which can be as large, and isn't given as a value. In our tests on two oxides, with parallel spins, it was 0.9 and 2.9 times the measured one.", "The isomer shift is against Ru metal, from the density at the nucleus by a straight line that is fitted to the measured shifts of 11 sites. Four of those are complex ions, which we calculated in salts of our own choice.", "The remaining notes are on the crystal's structure and ground state.", "Without a U, r²SCAN can turn an insulating oxide or halide with moments into a metal.", "r²SCAN can give a metal moments that are too large, or that the real one lacks, and can choose the wrong order."], "caution": "The crystal's structure or ground state is in some doubt; see the notes after the results.", "structure": {"cell": {"a": 8.343}, "sites": [["Ba", "8c", 0.25, 0.25, 0.25], ["Ca", "4a", 0, 0, 0], ["Ru", "4b", 0.5, 0.5, 0.5], ["O", "24e", 0.2707, 0, 0]], "relaxed_in": "r²SCAN", "starting_structure": "a calculated one from the Open Quantum Materials Database"}, "values": {"sites": {"Ru": {"isomer_shift_mm_per_s": 0.35, "quadrupole_coupling_mm_per_s": 0, "contact_hyperfine_field_T": null}}}, "ground_state": {"method": "r²SCAN", "program": "dft", "energy_above_hull_meV_per_atom": 0, "magnetic_order": "ferromagnetic"}, "notes_on_the_results": {"notes": ["At Ru the calculation gives a contact hyperfine field of −36.0 T, counted as positive along the crystal's net spin moment.", "By Löwdin's projections, Ru's d orbitals hold 5.89 electrons. These counts move charge from anions to cations, so they compare only between sites with like neighbours, and to about 0.03 electron.", "The remaining notes are on the crystal's structure and ground state.", "The Ru ions lie on a symmetry axis and, by a rough count from the net moment, may have their d level partly filled. Uniform strains that split it led to no clearly lower state, but no run started from a Jahn–Teller distortion that alternates from ion to ion. So r²SCAN could have missed a gap that needs such a distortion, or an order of the orbitals or charges.", "The ground state leaves out spin–orbit coupling, which is strong on Ru, and can change or remove the moments, and with them the order and any gap."]}, "run_times": {"this_property": ["r²SCAN single point with electric field gradients, 2 runs (10 atoms, spin-polarised): 13 s (11×11×11 k-mesh) and 18 s (14×14×14 k-mesh) on 16 vCPUs (AMD EPYC).", "r²SCAN single point (10 atoms, 864 k-points, spin-polarised): 40 s on 4 vCPUs (AMD EPYC).", "Together these used 11 vCPU-minutes."]}}